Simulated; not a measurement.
{"series": "HF splitting across the bonds of fluorosilicate glass (SiOF) with 7% F", "what_changes": "the bond", "about": "These values are gathered from the members' own records, and the series may have further members that aren't given here. A pair of members is compared in the methods that have both. The methods disagree on it if two put it in opposite orders, each by more than any stated margin, and it's otherwise too close to tell if one is within that margin. Signs are counted likewise. A percentage is null where the mean size is within the margin. Agreement between methods doesn't show that they're right.", "quantities": [{"quantity": "the lowest top over the free gas, in eV", "methods_and_checks": ["Plane-wave PAW DFT in VASP 6.6.1, at Γ, in periodic amorphous cells with no surface, which a learned potential quenched or annealed and DFT relaxed. The learned potential PET-MAD searched the bonds, and r²SCAN+rVV10 repeated a few. The other methods are single points at its structures. A molecule H–Y splits across a bond M–X, to give M–Y and X–H. It reacts, with no second one to help it, and energies have no zero-point term. A top is a path's highest saddle, and its barrier counts from the lowest minimum found before it, inside the film. A lowest value is among the few bonds that DFT repeated, and a typical one is a mean over about three near the potential's median. Energies over the free gas include the strain of making room in a cell of fixed volume, which a surface would spare, and which can outweigh the bonds' own energies in a dense film or for a large molecule. At a metal, Y usually ends among several cations, of which M is only one and needn't be the nearest, so a film's different bonds can give much the same products. In a silicate X may have no second Si, so that the reaction there cuts no bridge between two Si. These reactions missed our thin check against measurements: the lowest energies of reaction were about 1.1 eV (530%) too low, the measured ones lay between our lowest and typical ones, and one of three orders was wrong. In small molecules all four functionals put such tops about 0.2 eV (15%) under CCSD(T)'s, so their agreement doesn't bound the error. A typical value is also unsure by about 0.2 eV (11 to 27%), from the choice of bonds. In films with a metal, a harder search moved values by up to 0.4 eV (about half their size), and a large molecule's typical ones by far more."], "members": [{"member": "Si–F", "r²SCAN+rVV10": 0.95, "r²SCAN": 1.11, "rev-vdW-DF2": 0.95, "PBE0-D3(BJ)": 1.17}, {"member": "Si–O", "note": "M and X stay bonded.", "r²SCAN+rVV10": 0.57, "r²SCAN": 0.71, "rev-vdW-DF2": 0.64, "PBE0-D3(BJ)": 0.73}], "agreement": {"margin": 0.1, "all methods": {"on_each_member's_sign": {"agree": 2, "disagree": 0}, "on_each_pair's_order": {"agree": 1, "disagree": 0}}, "r²SCAN against r²SCAN+rVV10": {"on_each_member's_sign": {"agree": 2, "disagree": 0}, "on_each_pair's_order": {"agree": 1, "disagree": 0}, "mean_difference": 0.15, "mean_absolute_difference_as_percent_of_the_mean_size": 19.7, "mean_absolute_difference_in_changes_between_members_as_percent_of_their_mean_size": 5.3}, "rev-vdW-DF2 against r²SCAN+rVV10": {"on_each_member's_sign": {"agree": 2, "disagree": 0}, "on_each_pair's_order": {"agree": 1, "disagree": 0}, "mean_difference": 0.035, "mean_absolute_difference_as_percent_of_the_mean_size": 4.6, "mean_absolute_difference_in_changes_between_members_as_percent_of_their_mean_size": 18.4}, "PBE0-D3(BJ) against r²SCAN+rVV10": {"on_each_member's_sign": {"agree": 2, "disagree": 0}, "on_each_pair's_order": {"agree": 1, "disagree": 0}, "mean_difference": 0.19, "mean_absolute_difference_as_percent_of_the_mean_size": 25.0, "mean_absolute_difference_in_changes_between_members_as_percent_of_their_mean_size": 15.8}}}, {"quantity": "the barrier at the bond with the lowest top, in eV", "methods_and_checks": ["Plane-wave PAW DFT in VASP 6.6.1, at Γ, in periodic amorphous cells with no surface, which a learned potential quenched or annealed and DFT relaxed. The learned potential PET-MAD searched the bonds, and r²SCAN+rVV10 repeated a few. The other methods are single points at its structures. A molecule H–Y splits across a bond M–X, to give M–Y and X–H. It reacts, with no second one to help it, and energies have no zero-point term. A top is a path's highest saddle, and its barrier counts from the lowest minimum found before it, inside the film. A lowest value is among the few bonds that DFT repeated, and a typical one is a mean over about three near the potential's median. Energies over the free gas include the strain of making room in a cell of fixed volume, which a surface would spare, and which can outweigh the bonds' own energies in a dense film or for a large molecule. At a metal, Y usually ends among several cations, of which M is only one and needn't be the nearest, so a film's different bonds can give much the same products. In a silicate X may have no second Si, so that the reaction there cuts no bridge between two Si. These reactions missed our thin check against measurements: the lowest energies of reaction were about 1.1 eV (530%) too low, the measured ones lay between our lowest and typical ones, and one of three orders was wrong. In small molecules all four functionals put such tops about 0.2 eV (15%) under CCSD(T)'s, so their agreement doesn't bound the error. A typical value is also unsure by about 0.2 eV (11 to 27%), from the choice of bonds. In films with a metal, a harder search moved values by up to 0.4 eV (about half their size), and a large molecule's typical ones by far more."], "members": [{"member": "Si–F", "r²SCAN+rVV10": 1.43, "r²SCAN": 1.44, "rev-vdW-DF2": 1.28, "PBE0-D3(BJ)": 1.5}, {"member": "Si–O", "note": "M and X stay bonded.", "r²SCAN+rVV10": 1.01, "r²SCAN": 1.01, "rev-vdW-DF2": 0.96, "PBE0-D3(BJ)": 1.04}], "agreement": {"margin": 0.1, "all methods": {"on_each_member's_sign": {"agree": 2, "disagree": 0}, "on_each_pair's_order": {"agree": 1, "disagree": 0}}, "r²SCAN against r²SCAN+rVV10": {"on_each_member's_sign": {"agree": 2, "disagree": 0}, "on_each_pair's_order": {"agree": 1, "disagree": 0}, "mean_difference": 0.005, "mean_absolute_difference_as_percent_of_the_mean_size": 0.4, "mean_absolute_difference_in_changes_between_members_as_percent_of_their_mean_size": 2.4}, "rev-vdW-DF2 against r²SCAN+rVV10": {"on_each_member's_sign": {"agree": 2, "disagree": 0}, "on_each_pair's_order": {"agree": 1, "disagree": 0}, "mean_difference": -0.1, "mean_absolute_difference_as_percent_of_the_mean_size": 8.2, "mean_absolute_difference_in_changes_between_members_as_percent_of_their_mean_size": 23.8}, "PBE0-D3(BJ) against r²SCAN+rVV10": {"on_each_member's_sign": {"agree": 2, "disagree": 0}, "on_each_pair's_order": {"agree": 1, "disagree": 0}, "mean_difference": 0.05, "mean_absolute_difference_as_percent_of_the_mean_size": 4.1, "mean_absolute_difference_in_changes_between_members_as_percent_of_their_mean_size": 9.5}}}, {"quantity": "the lowest energy of reaction, in eV", "methods_and_checks": ["Plane-wave PAW DFT in VASP 6.6.1, at Γ, in periodic amorphous cells with no surface, which a learned potential quenched or annealed and DFT relaxed. The learned potential PET-MAD searched the bonds, and r²SCAN+rVV10 repeated a few. The other methods are single points at its structures. A molecule H–Y splits across a bond M–X, to give M–Y and X–H. It reacts, with no second one to help it, and energies have no zero-point term. A top is a path's highest saddle, and its barrier counts from the lowest minimum found before it, inside the film. A lowest value is among the few bonds that DFT repeated, and a typical one is a mean over about three near the potential's median. Energies over the free gas include the strain of making room in a cell of fixed volume, which a surface would spare, and which can outweigh the bonds' own energies in a dense film or for a large molecule. At a metal, Y usually ends among several cations, of which M is only one and needn't be the nearest, so a film's different bonds can give much the same products. In a silicate X may have no second Si, so that the reaction there cuts no bridge between two Si. These reactions missed our thin check against measurements: the lowest energies of reaction were about 1.1 eV (530%) too low, the measured ones lay between our lowest and typical ones, and one of three orders was wrong. In small molecules all four functionals put such tops about 0.2 eV (15%) under CCSD(T)'s, so their agreement doesn't bound the error. A typical value is also unsure by about 0.2 eV (11 to 27%), from the choice of bonds. In films with a metal, a harder search moved values by up to 0.4 eV (about half their size), and a large molecule's typical ones by far more."], "members": [{"member": "Si–F", "note": "This is an exchange, so its energy is only that of the film's ending in another form.", "r²SCAN+rVV10": 0.0, "r²SCAN": 0.0, "rev-vdW-DF2": 0.0, "PBE0-D3(BJ)": 0.0}, {"member": "Si–O", "r²SCAN+rVV10": -0.7, "r²SCAN": -0.57, "rev-vdW-DF2": -0.61, "PBE0-D3(BJ)": -0.54}], "agreement": {"margin": 0.1, "all methods": {"on_each_member's_sign": {"agree": 1, "disagree": 0, "too_close_to_tell": 1}, "on_each_pair's_order": {"agree": 1, "disagree": 0}}, "r²SCAN against r²SCAN+rVV10": {"on_each_member's_sign": {"agree": 1, "disagree": 0, "too_close_to_tell": 1}, "on_each_pair's_order": {"agree": 1, "disagree": 0}, "mean_difference": 0.065, "mean_absolute_difference_as_percent_of_the_mean_size": 18.6, "mean_absolute_difference_in_changes_between_members_as_percent_of_their_mean_size": 18.6}, "rev-vdW-DF2 against r²SCAN+rVV10": {"on_each_member's_sign": {"agree": 1, "disagree": 0, "too_close_to_tell": 1}, "on_each_pair's_order": {"agree": 1, "disagree": 0}, "mean_difference": 0.045, "mean_absolute_difference_as_percent_of_the_mean_size": 12.9, "mean_absolute_difference_in_changes_between_members_as_percent_of_their_mean_size": 12.9}, "PBE0-D3(BJ) against r²SCAN+rVV10": {"on_each_member's_sign": {"agree": 1, "disagree": 0, "too_close_to_tell": 1}, "on_each_pair's_order": {"agree": 1, "disagree": 0}, "mean_difference": 0.08, "mean_absolute_difference_as_percent_of_the_mean_size": 22.9, "mean_absolute_difference_in_changes_between_members_as_percent_of_their_mean_size": 22.9}}}, {"quantity": "a typical top over the free gas, in eV", "methods_and_checks": ["Plane-wave PAW DFT in VASP 6.6.1, at Γ, in periodic amorphous cells with no surface, which a learned potential quenched or annealed and DFT relaxed. The learned potential PET-MAD searched the bonds, and r²SCAN+rVV10 repeated a few. The other methods are single points at its structures. A molecule H–Y splits across a bond M–X, to give M–Y and X–H. It reacts, with no second one to help it, and energies have no zero-point term. A top is a path's highest saddle, and its barrier counts from the lowest minimum found before it, inside the film. A lowest value is among the few bonds that DFT repeated, and a typical one is a mean over about three near the potential's median. Energies over the free gas include the strain of making room in a cell of fixed volume, which a surface would spare, and which can outweigh the bonds' own energies in a dense film or for a large molecule. At a metal, Y usually ends among several cations, of which M is only one and needn't be the nearest, so a film's different bonds can give much the same products. In a silicate X may have no second Si, so that the reaction there cuts no bridge between two Si. These reactions missed our thin check against measurements: the lowest energies of reaction were about 1.1 eV (530%) too low, the measured ones lay between our lowest and typical ones, and one of three orders was wrong. In small molecules all four functionals put such tops about 0.2 eV (15%) under CCSD(T)'s, so their agreement doesn't bound the error. A typical value is also unsure by about 0.2 eV (11 to 27%), from the choice of bonds. In films with a metal, a harder search moved values by up to 0.4 eV (about half their size), and a large molecule's typical ones by far more."], "members": [{"member": "Si–F", "note": "It's over 3 bonds.", "r²SCAN+rVV10": 1.11, "r²SCAN": 1.27, "rev-vdW-DF2": 1.14, "PBE0-D3(BJ)": 1.3}, {"member": "Si–O", "note": "It's over 3 bonds.", "r²SCAN+rVV10": 0.95, "r²SCAN": 1.1, "rev-vdW-DF2": 1.03, "PBE0-D3(BJ)": 1.13}], "agreement": {"margin": 0.1, "all methods": {"on_each_member's_sign": {"agree": 2, "disagree": 0}, "on_each_pair's_order": {"agree": 1, "disagree": 0}}, "r²SCAN against r²SCAN+rVV10": {"on_each_member's_sign": {"agree": 2, "disagree": 0}, "on_each_pair's_order": {"agree": 1, "disagree": 0}, "mean_difference": 0.155, "mean_absolute_difference_as_percent_of_the_mean_size": 15.0, "mean_absolute_difference_in_changes_between_members_as_percent_of_their_mean_size": 6.2}, "rev-vdW-DF2 against r²SCAN+rVV10": {"on_each_member's_sign": {"agree": 2, "disagree": 0}, "on_each_pair's_order": {"agree": 1, "disagree": 0}, "mean_difference": 0.055, "mean_absolute_difference_as_percent_of_the_mean_size": 5.3, "mean_absolute_difference_in_changes_between_members_as_percent_of_their_mean_size": 31.3}, "PBE0-D3(BJ) against r²SCAN+rVV10": {"on_each_member's_sign": {"agree": 2, "disagree": 0}, "on_each_pair's_order": {"agree": 1, "disagree": 0}, "mean_difference": 0.185, "mean_absolute_difference_as_percent_of_the_mean_size": 18.0, "mean_absolute_difference_in_changes_between_members_as_percent_of_their_mean_size": 6.2}}}, {"quantity": "a typical barrier, in eV", "methods_and_checks": ["Plane-wave PAW DFT in VASP 6.6.1, at Γ, in periodic amorphous cells with no surface, which a learned potential quenched or annealed and DFT relaxed. The learned potential PET-MAD searched the bonds, and r²SCAN+rVV10 repeated a few. The other methods are single points at its structures. A molecule H–Y splits across a bond M–X, to give M–Y and X–H. It reacts, with no second one to help it, and energies have no zero-point term. A top is a path's highest saddle, and its barrier counts from the lowest minimum found before it, inside the film. A lowest value is among the few bonds that DFT repeated, and a typical one is a mean over about three near the potential's median. Energies over the free gas include the strain of making room in a cell of fixed volume, which a surface would spare, and which can outweigh the bonds' own energies in a dense film or for a large molecule. At a metal, Y usually ends among several cations, of which M is only one and needn't be the nearest, so a film's different bonds can give much the same products. In a silicate X may have no second Si, so that the reaction there cuts no bridge between two Si. These reactions missed our thin check against measurements: the lowest energies of reaction were about 1.1 eV (530%) too low, the measured ones lay between our lowest and typical ones, and one of three orders was wrong. In small molecules all four functionals put such tops about 0.2 eV (15%) under CCSD(T)'s, so their agreement doesn't bound the error. A typical value is also unsure by about 0.2 eV (11 to 27%), from the choice of bonds. In films with a metal, a harder search moved values by up to 0.4 eV (about half their size), and a large molecule's typical ones by far more."], "members": [{"member": "Si–F", "note": "It's over 3 bonds.", "r²SCAN+rVV10": 1.57, "r²SCAN": 1.59, "rev-vdW-DF2": 1.5, "PBE0-D3(BJ)": 1.64}, {"member": "Si–O", "note": "It's over 3 bonds.", "r²SCAN+rVV10": 1.24, "r²SCAN": 1.25, "rev-vdW-DF2": 1.19, "PBE0-D3(BJ)": 1.28}], "agreement": {"margin": 0.1, "all methods": {"on_each_member's_sign": {"agree": 2, "disagree": 0}, "on_each_pair's_order": {"agree": 1, "disagree": 0}}, "r²SCAN against r²SCAN+rVV10": {"on_each_member's_sign": {"agree": 2, "disagree": 0}, "on_each_pair's_order": {"agree": 1, "disagree": 0}, "mean_difference": 0.015, "mean_absolute_difference_as_percent_of_the_mean_size": 1.1, "mean_absolute_difference_in_changes_between_members_as_percent_of_their_mean_size": 3.0}, "rev-vdW-DF2 against r²SCAN+rVV10": {"on_each_member's_sign": {"agree": 2, "disagree": 0}, "on_each_pair's_order": {"agree": 1, "disagree": 0}, "mean_difference": -0.06, "mean_absolute_difference_as_percent_of_the_mean_size": 4.3, "mean_absolute_difference_in_changes_between_members_as_percent_of_their_mean_size": 6.1}, "PBE0-D3(BJ) against r²SCAN+rVV10": {"on_each_member's_sign": {"agree": 2, "disagree": 0}, "on_each_pair's_order": {"agree": 1, "disagree": 0}, "mean_difference": 0.055, "mean_absolute_difference_as_percent_of_the_mean_size": 3.9, "mean_absolute_difference_in_changes_between_members_as_percent_of_their_mean_size": 9.1}}}, {"quantity": "a typical energy of reaction, in eV", "methods_and_checks": ["Plane-wave PAW DFT in VASP 6.6.1, at Γ, in periodic amorphous cells with no surface, which a learned potential quenched or annealed and DFT relaxed. The learned potential PET-MAD searched the bonds, and r²SCAN+rVV10 repeated a few. The other methods are single points at its structures. A molecule H–Y splits across a bond M–X, to give M–Y and X–H. It reacts, with no second one to help it, and energies have no zero-point term. A top is a path's highest saddle, and its barrier counts from the lowest minimum found before it, inside the film. A lowest value is among the few bonds that DFT repeated, and a typical one is a mean over about three near the potential's median. Energies over the free gas include the strain of making room in a cell of fixed volume, which a surface would spare, and which can outweigh the bonds' own energies in a dense film or for a large molecule. At a metal, Y usually ends among several cations, of which M is only one and needn't be the nearest, so a film's different bonds can give much the same products. In a silicate X may have no second Si, so that the reaction there cuts no bridge between two Si. These reactions missed our thin check against measurements: the lowest energies of reaction were about 1.1 eV (530%) too low, the measured ones lay between our lowest and typical ones, and one of three orders was wrong. In small molecules all four functionals put such tops about 0.2 eV (15%) under CCSD(T)'s, so their agreement doesn't bound the error. A typical value is also unsure by about 0.2 eV (11 to 27%), from the choice of bonds. In films with a metal, a harder search moved values by up to 0.4 eV (about half their size), and a large molecule's typical ones by far more."], "members": [{"member": "Si–F", "note": "It's over 3 bonds. This is an exchange, so its energy is only that of the film's ending in another form.", "r²SCAN+rVV10": 0.0, "r²SCAN": 0.0, "rev-vdW-DF2": 0.0, "PBE0-D3(BJ)": 0.0}, {"member": "Si–O", "note": "It's over 3 bonds.", "r²SCAN+rVV10": -0.12, "r²SCAN": 0.04, "rev-vdW-DF2": 0.03, "PBE0-D3(BJ)": 0.06}], "agreement": {"margin": 0.1, "all methods": {"on_each_member's_sign": {"agree": 0, "disagree": 0, "too_close_to_tell": 2}, "on_each_pair's_order": {"agree": 0, "disagree": 0, "too_close_to_tell": 1}}, "r²SCAN against r²SCAN+rVV10": {"on_each_member's_sign": {"agree": 0, "disagree": 0, "too_close_to_tell": 2}, "on_each_pair's_order": {"agree": 0, "disagree": 0, "too_close_to_tell": 1}, "mean_difference": 0.08, "mean_absolute_difference_as_percent_of_the_mean_size": null, "mean_absolute_difference_in_changes_between_members_as_percent_of_their_mean_size": 133.3}, "rev-vdW-DF2 against r²SCAN+rVV10": {"on_each_member's_sign": {"agree": 0, "disagree": 0, "too_close_to_tell": 2}, "on_each_pair's_order": {"agree": 0, "disagree": 0, "too_close_to_tell": 1}, "mean_difference": 0.075, "mean_absolute_difference_as_percent_of_the_mean_size": null, "mean_absolute_difference_in_changes_between_members_as_percent_of_their_mean_size": 125.0}, "PBE0-D3(BJ) against r²SCAN+rVV10": {"on_each_member's_sign": {"agree": 0, "disagree": 0, "too_close_to_tell": 2}, "on_each_pair's_order": {"agree": 0, "disagree": 0, "too_close_to_tell": 1}, "mean_difference": 0.09, "mean_absolute_difference_as_percent_of_the_mean_size": null, "mean_absolute_difference_in_changes_between_members_as_percent_of_their_mean_size": 150.0}}}]}